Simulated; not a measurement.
{"formula": "Al11O15N", "space_group": "P1", "property": "point defect", "of": {"defect": "interstitial H"}, "method": {"name": "DD-RSH-CAM supercell at one k-point, with the atoms held where r²SCAN left them after a search in PBEsol, and corrected for its size", "program": "VASP 6.6.1, with our DFT code for the band gap and the permittivities, and pydefect 0.10.1 for the correction", "known_error": "Hydrogen's levels were 0.13 eV from measured ones on average in eight semiconductors, though in wide gaps it came out deep where a shallow state is also seen."}, "notes": ["Charges from +1 to −1 were calculated, in a supercell of 108 atoms whose images lie 11.1 Å apart. There, at one mean-value k-point, away from Γ, VASP relaxed twelve defect structures with PBEsol, and then, with r²SCAN, the best at each charge that the defect held. A relaxation stops, often at its first step in the second functional, once it is predicted to gain under 4 meV more in the first or 8 meV in the second, and that gain is counted. One that runs out of steps may have up to 50 meV left. The size correction (after Kumagai and Oba) uses a static permittivity of 8.5 to 9.1 by axis.", "But for a few atoms, the crystal's cell is nearly 2 copies of a smaller one. The smaller cell's bands and phonon branches are folded into this one's zone, so a gap may be direct, or a state or mode lie at Γ, only by that folding.", "Only its likeliest places were calculated, so a lower one may have been missed. Only the nearest neighbours are listed, so longer bonds may be left out.", "In our tests on nine oxides of Zn, Cd or main-group metals, DD-RSH-CAM's gap was always wider than the measured one, by 0.7 eV on average. So this gap may be too wide, and levels may lie nearer one edge or both than is given.", "The remaining notes are on the crystal's structure and ground state.", "The gap in r²SCAN is typically 20 to 30% too narrow, by our tests."], "caution": "Some of these results are doubtful; see the notes after them.", "structure": {"cell": {"a": 5.58, "b": 5.642, "c": 7.872, "alpha": 89.85, "beta": 88.84, "gamma": 89.77}, "sites": [["Al", "1a", 0, 0, 0], ["Al", "1a", 0.0009, 0.4875, 0.0002], ["Al", "1a", 0.0145, 0.2455, 0.6168], ["Al", "1a", 0.0311, 0.7396, 0.3555], ["Al", "1a", 0.2668, 0.2421, 0.2382], ["Al", "1a", 0.2721, 0.7498, 0.7372], ["Al", "1a", 0.5007, 0.745, 0.1191], ["Al", "1a", 0.5196, 0.236, 0.8568], ["Al", "1a", 0.5343, 0.002, 0.4844], ["Al", "1a", 0.5328, 0.4884, 0.4743], ["Al", "1a", 0.7596, 0.7499, 0.738], ["O", "1a", 0.0163, 0.9745, 0.7453], ["O", "1a", 0.0171, 0.5157, 0.7461], ["O", "1a", 0.035, 0.4869, 0.2278], ["O", "1a", 0.0365, 0.9951, 0.2283], ["O", "1a", 0.242, 0.7405, 0.978], ["O", "1a", 0.2484, 0.2436, 0.9927], ["O", "1a", 0.2812, 0.2465, 0.4818], ["O", "1a", 0.283, 0.7342, 0.4968], ["O", "1a", 0.497, 0.4889, 0.245], ["O", "1a", 0.4975, 0.9958, 0.2508], ["O", "1a", 0.5161, 0.5079, 0.7297], ["O", "1a", 0.7531, 0.2488, 0.4987], ["O", "1a", 0.7619, 0.7383, 0.4896], ["O", "1a", 0.7754, 0.7425, 0.9853], ["O", "1a", 0.7877, 0.2458, 0.972], ["N", "1a", 0.5149, 0.9737, 0.727]], "relaxed_in": "r²SCAN", "starting_structure": "a calculated one from the Materials Project"}, "values": {"host_band_gap_eV": 7.74, "stable_charges": null, "transition_levels": [{"charges": "+1/-1", "above_valence_band_eV": null, "below_conduction_band_eV": null}]}, "ground_state": {"method": "r²SCAN", "program": "our DFT code", "energy_above_hull_meV_per_atom": 53, "magnetic_order": "none"}, "notes_on_the_results": {"notes": ["VASP then ran DD-RSH-CAM on two of the defect's structures and on the perfect cell, with the atoms held. Those are the states that were stable in r²SCAN or might become so, and the hybrid hasn't tested any other charge. The valence-band top is the perfect cell's highest level, moved by r²SCAN's step from its k-point to the true top, and the gap of 7.7 eV is DD-RSH-CAM's by our DFT code. DD-RSH-CAM's share of exact exchange falls from 100% at short range to 32% at long range, which is the inverse of the crystal's electronic permittivity, and is half way between at 0.3 Å.", "As the Fermi level rises through the gap, the defect's charge seems to go from +1 to −1. (+1/−1) isn't settled: at a charge of 0, the search for a trapped electron found only one that has at most a quarter of its orbital on any one atom, and whose depth this method can't give. Such a carrier can still be a small polaron that one atom shares with its neighbours. By r²SCAN or r²SCAN+rVV10, with the self-interaction taken out, most that we examined had over two thirds of their orbital on seven atoms. Whatever that state's energy, the charges +1 and −1 cross 5.46 eV above the valence-band top and 2.28 eV below the conduction-band bottom, so the donor level is at least that deep. The charge of −1 may not be stable at all, since the state at a charge of 0 may lie lower.", "Counting from the valence-band top, the study from r²SCAN's energies, in HSE06's gap of 6.0 eV, has (+1/−1) unsettled at 4.25 eV.", "At a charge of +1, it has 1 O at 1.00 Å. At a charge of −1, it has 2 Al at 1.60 Å."]}, "run_times": {"this_property": ["Our DFT code, r²SCAN DFPT permittivity and Born charges with their ground state (27 atoms, 36 k-points, further k-points of its own for the field's response): 20 s on 16 vCPUs (AMD EPYC).", "Our DFT code, RPA@r²SCAN dielectric matrix at one q-point with its ground state (27 atoms, 2 k-points, 1,034 empty bands, 150 eV screening cutoff): 26 s on 16 vCPUs (AMD EPYC).", "Our DFT code, DD-RSH-CAM single point (27 atoms, 24 k-points): 88 s on 16 vCPUs (AMD EPYC).", "Our DFT code, DD-RSH-CAM's screened stand-in single point with band energies (27 atoms, 24 k-points, bands at 1 k-point): 1.9 min on 16 vCPUs (AMD EPYC).", "Our DFT code, r²SCAN single point (27 atoms, 36 k-points): 31 s on 4 vCPUs (Intel Xeon Platinum 8375C).", "Our DFT code, HSE06 single point with band energies (27 atoms, 24 k-points, bands at 1 k-point): 1.7 min on 16 vCPUs (AMD EPYC).", "Our DFT code, r²SCAN single point with band energies (27 atoms, 72 k-points, bands at 4 k-points): 13 s on 16 vCPUs (AMD EPYC).", "Our DFT code, r²SCAN DFPT Γ-point phonons, permittivity and Born charges with their ground state (27 atoms, 36 k-points, further k-points of its own for the field's response): 62 s on 16 vCPUs (AMD EPYC).", "pydefect, finite-size charge corrections, 17 runs: 2 to 3 s each on 4 vCPUs, summing to 35 s.", "Its runs, timed or not, include those on the perfect crystal, and the semilocal search for the defect's structures."]}}